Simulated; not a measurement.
{"series": "Core levels of the products of the adsorption of C4F6 on metals with adsorbed O", "what_changes": "the metal, with its usual cover of O", "about": "These values are gathered from the members' own records, and the series may have further members that aren't given here. A pair of members is compared in the methods that have both. The methods disagree on it if two put it in opposite orders, each by more than any stated margin, and it's otherwise too close to tell if one is within that margin. Signs are counted likewise. A percentage is null where the mean size is within the margin. Agreement between methods doesn't show that they're right.", "quantities": [{"quantity": "F 1s binding energy from the Fermi level, in eV", "methods_and_checks": ["Plane-wave PAW DFT in VASP 6.6.1, as the difference of total energies with and without a core hole, corrected on a surface for the hole's periodic images. Each functional takes the same structure, which r²SCAN+rVV10 in our DFT code relaxed, mostly from a learned potential's proposal. Each element's binding energies are tied to one measured line, so the functionals' agreement on their size shows little, and it's their changes between members that test them. The runs have a frozen core, and on our test molecules r²SCAN's 2p shifts of Al, Si, P and S were on average 6 to 7% larger than all-electron PySCF's, by up to 0.6 eV, and some metals' were off by as large a share or more. A small shift whose initial- and final-state parts nearly cancel can be off by a larger one. A member with unlike atoms of an element gives the sort that its note names. Unless the quantity names an element, that atom can be of another element from one member to the next, as the one that binds comes first. Outside metals each face has its own zero, its vacuum level, so a change of binding energy between faces includes that of their potentials, and spectra wouldn't show it as it stands. Members can differ in their site and coverage, and their own records have the known errors."], "members": [{"member": "Ru(0001), with a quarter layer of O in hcp hollows (2×2)", "note": "1s of F, bonded to 2 Ru of the surface; its sort is unchecked against measurements", "r²SCAN": 682.88, "RPBE": 682.89, "PBEsol": 683.03}, {"member": "Ir(111), with a quarter layer of O in fcc hollows (2×2)", "note": "1s of F, bonded to Ir of the surface; its sort is unchecked against measurements", "r²SCAN": 682.05, "RPBE": 682.15, "PBEsol": 682.28}], "agreement": {"margin": 0.1, "all methods": {"on_each_member's_sign": {"agree": 2, "disagree": 0}, "on_each_pair's_order": {"agree": 1, "disagree": 0}}, "RPBE against r²SCAN": {"on_each_member's_sign": {"agree": 2, "disagree": 0}, "on_each_pair's_order": {"agree": 1, "disagree": 0}, "mean_difference": 0.055, "mean_absolute_difference_as_percent_of_the_mean_size": 0.0, "mean_absolute_difference_in_changes_between_members_as_percent_of_their_mean_size": 10.8}, "PBEsol against r²SCAN": {"on_each_member's_sign": {"agree": 2, "disagree": 0}, "on_each_pair's_order": {"agree": 1, "disagree": 0}, "mean_difference": 0.19, "mean_absolute_difference_as_percent_of_the_mean_size": 0.0, "mean_absolute_difference_in_changes_between_members_as_percent_of_their_mean_size": 9.6}}}, {"quantity": "shift from free C4F6's F bonded to C, in eV", "methods_and_checks": ["Plane-wave PAW DFT in VASP 6.6.1, as the difference of total energies with and without a core hole, corrected on a surface for the hole's periodic images. Each functional takes the same structure, which r²SCAN+rVV10 in our DFT code relaxed, mostly from a learned potential's proposal. Each element's binding energies are tied to one measured line, so the functionals' agreement on their size shows little, and it's their changes between members that test them. The runs have a frozen core, and on our test molecules r²SCAN's 2p shifts of Al, Si, P and S were on average 6 to 7% larger than all-electron PySCF's, by up to 0.6 eV, and some metals' were off by as large a share or more. A small shift whose initial- and final-state parts nearly cancel can be off by a larger one. A member with unlike atoms of an element gives the sort that its note names. Unless the quantity names an element, that atom can be of another element from one member to the next, as the one that binds comes first. Outside metals each face has its own zero, its vacuum level, so a change of binding energy between faces includes that of their potentials, and spectra wouldn't show it as it stands. Members can differ in their site and coverage, and their own records have the known errors."], "members": [{"member": "Ru(0001), with a quarter layer of O in hcp hollows (2×2)", "note": "1s of F, bonded to 2 Ru of the surface; counted from free C4F6's F bonded to C (the mean of 4 such atoms, at 694.78 eV in r²SCAN); its sort is unchecked against measurements", "r²SCAN": -6.69, "RPBE": -6.66, "PBEsol": -6.42}, {"member": "Ir(111), with a quarter layer of O in fcc hollows (2×2)", "note": "1s of F, bonded to Ir of the surface; counted from free C4F6's F bonded to C (the mean of 4 such atoms, at 694.78 eV in r²SCAN); its sort is unchecked against measurements", "r²SCAN": -7.02, "RPBE": -6.95, "PBEsol": -6.75}], "agreement": {"margin": 0.1, "all methods": {"on_each_member's_sign": {"agree": 2, "disagree": 0}, "on_each_pair's_order": {"agree": 1, "disagree": 0}}, "RPBE against r²SCAN": {"on_each_member's_sign": {"agree": 2, "disagree": 0}, "on_each_pair's_order": {"agree": 1, "disagree": 0}, "mean_difference": 0.05, "mean_absolute_difference_as_percent_of_the_mean_size": 0.7, "mean_absolute_difference_in_changes_between_members_as_percent_of_their_mean_size": 12.1}, "PBEsol against r²SCAN": {"on_each_member's_sign": {"agree": 2, "disagree": 0}, "on_each_pair's_order": {"agree": 1, "disagree": 0}, "mean_difference": 0.27, "mean_absolute_difference_as_percent_of_the_mean_size": 3.9, "mean_absolute_difference_in_changes_between_members_as_percent_of_their_mean_size": 0.0}}}, {"quantity": "C 1s binding energy from the Fermi level, in eV", "methods_and_checks": ["Plane-wave PAW DFT in VASP 6.6.1, as the difference of total energies with and without a core hole, corrected on a surface for the hole's periodic images. Each functional takes the same structure, which r²SCAN+rVV10 in our DFT code relaxed, mostly from a learned potential's proposal. Each element's binding energies are tied to one measured line, so the functionals' agreement on their size shows little, and it's their changes between members that test them. The runs have a frozen core, and on our test molecules r²SCAN's 2p shifts of Al, Si, P and S were on average 6 to 7% larger than all-electron PySCF's, by up to 0.6 eV, and some metals' were off by as large a share or more. A small shift whose initial- and final-state parts nearly cancel can be off by a larger one. A member with unlike atoms of an element gives the sort that its note names. Unless the quantity names an element, that atom can be of another element from one member to the next, as the one that binds comes first. Outside metals each face has its own zero, its vacuum level, so a change of binding energy between faces includes that of their potentials, and spectra wouldn't show it as it stands. Members can differ in their site and coverage, and their own records have the known errors."], "members": [{"member": "Ru(0001), with a quarter layer of O in hcp hollows (2×2)", "note": "1s of C in C4F5, bonded to 2 F and C, and to Ru of the surface; its sort is unchecked against measurements", "r²SCAN": 287.11, "RPBE": 287.06, "PBEsol": 287.21}, {"member": "Ir(111), with a quarter layer of O in fcc hollows (2×2)", "note": "1s of C in C4F5, bonded to F and 2 C, and to Ir of the surface; its sort is unchecked against measurements", "r²SCAN": 285.57, "RPBE": 285.62, "PBEsol": 285.79}]}, {"quantity": "shift from free C4F6's C bonded to 2 F and C, in eV", "methods_and_checks": ["Plane-wave PAW DFT in VASP 6.6.1, as the difference of total energies with and without a core hole, corrected on a surface for the hole's periodic images. Each functional takes the same structure, which r²SCAN+rVV10 in our DFT code relaxed, mostly from a learned potential's proposal. Each element's binding energies are tied to one measured line, so the functionals' agreement on their size shows little, and it's their changes between members that test them. The runs have a frozen core, and on our test molecules r²SCAN's 2p shifts of Al, Si, P and S were on average 6 to 7% larger than all-electron PySCF's, by up to 0.6 eV, and some metals' were off by as large a share or more. A small shift whose initial- and final-state parts nearly cancel can be off by a larger one. A member with unlike atoms of an element gives the sort that its note names. Unless the quantity names an element, that atom can be of another element from one member to the next, as the one that binds comes first. Outside metals each face has its own zero, its vacuum level, so a change of binding energy between faces includes that of their potentials, and spectra wouldn't show it as it stands. Members can differ in their site and coverage, and their own records have the known errors."], "members": [{"member": "Ru(0001), with a quarter layer of O in hcp hollows (2×2)", "note": "1s of C in C4F5, bonded to 2 F and C, and to Ru of the surface; counted from free C4F6's C bonded to 2 F and C; its sort is unchecked against measurements", "r²SCAN": -3.78, "RPBE": -3.63, "PBEsol": -3.45}, {"member": "Ir(111), with a quarter layer of O in fcc hollows (2×2)", "note": "1s of C in C4F5, bonded to 2 F and C, and to Ir of the surface; counted from free C4F6's C bonded to 2 F and C; its sort is unchecked against measurements", "r²SCAN": -3.08, "RPBE": -2.96, "PBEsol": -2.79}], "agreement": {"margin": 0.1, "all methods": {"on_each_member's_sign": {"agree": 2, "disagree": 0}, "on_each_pair's_order": {"agree": 1, "disagree": 0}}, "RPBE against r²SCAN": {"on_each_member's_sign": {"agree": 2, "disagree": 0}, "on_each_pair's_order": {"agree": 1, "disagree": 0}, "mean_difference": 0.135, "mean_absolute_difference_as_percent_of_the_mean_size": 3.9, "mean_absolute_difference_in_changes_between_members_as_percent_of_their_mean_size": 4.3}, "PBEsol against r²SCAN": {"on_each_member's_sign": {"agree": 2, "disagree": 0}, "on_each_pair's_order": {"agree": 1, "disagree": 0}, "mean_difference": 0.31, "mean_absolute_difference_as_percent_of_the_mean_size": 9.0, "mean_absolute_difference_in_changes_between_members_as_percent_of_their_mean_size": 5.7}}}, {"quantity": "shift from free C4F6's C bonded to 2 C and F, in eV", "methods_and_checks": ["Plane-wave PAW DFT in VASP 6.6.1, as the difference of total energies with and without a core hole, corrected on a surface for the hole's periodic images. Each functional takes the same structure, which r²SCAN+rVV10 in our DFT code relaxed, mostly from a learned potential's proposal. Each element's binding energies are tied to one measured line, so the functionals' agreement on their size shows little, and it's their changes between members that test them. The runs have a frozen core, and on our test molecules r²SCAN's 2p shifts of Al, Si, P and S were on average 6 to 7% larger than all-electron PySCF's, by up to 0.6 eV, and some metals' were off by as large a share or more. A small shift whose initial- and final-state parts nearly cancel can be off by a larger one. A member with unlike atoms of an element gives the sort that its note names. Unless the quantity names an element, that atom can be of another element from one member to the next, as the one that binds comes first. Outside metals each face has its own zero, its vacuum level, so a change of binding energy between faces includes that of their potentials, and spectra wouldn't show it as it stands. Members can differ in their site and coverage, and their own records have the known errors."], "members": [{"member": "Ru(0001), with a quarter layer of O in hcp hollows (2×2)", "note": "1s of C in C4F5, bonded to F and 2 C, and to Ru of the surface; counted from free C4F6's C bonded to 2 C and F; its sort is unchecked against measurements", "r²SCAN": -3.61, "RPBE": -3.45, "PBEsol": -3.24}, {"member": "Ir(111), with a quarter layer of O in fcc hollows (2×2)", "note": "1s of C in C4F5, bonded to F and 2 C, and to Ir of the surface; counted from free C4F6's C bonded to 2 C and F; its sort is unchecked against measurements", "r²SCAN": -2.89, "RPBE": -2.76, "PBEsol": -2.57}], "agreement": {"margin": 0.1, "all methods": {"on_each_member's_sign": {"agree": 2, "disagree": 0}, "on_each_pair's_order": {"agree": 1, "disagree": 0}}, "RPBE against r²SCAN": {"on_each_member's_sign": {"agree": 2, "disagree": 0}, "on_each_pair's_order": {"agree": 1, "disagree": 0}, "mean_difference": 0.145, "mean_absolute_difference_as_percent_of_the_mean_size": 4.5, "mean_absolute_difference_in_changes_between_members_as_percent_of_their_mean_size": 4.2}, "PBEsol against r²SCAN": {"on_each_member's_sign": {"agree": 2, "disagree": 0}, "on_each_pair's_order": {"agree": 1, "disagree": 0}, "mean_difference": 0.345, "mean_absolute_difference_as_percent_of_the_mean_size": 10.6, "mean_absolute_difference_in_changes_between_members_as_percent_of_their_mean_size": 6.9}}}, {"quantity": "shift from the substrate's own line, of a surface atom that the species has changed, in eV", "methods_and_checks": ["Plane-wave PAW DFT in VASP 6.6.1, as the difference of total energies with and without a core hole, corrected on a surface for the hole's periodic images. Each functional takes the same structure, which r²SCAN+rVV10 in our DFT code relaxed, mostly from a learned potential's proposal. Each element's binding energies are tied to one measured line, so the functionals' agreement on their size shows little, and it's their changes between members that test them. The runs have a frozen core, and on our test molecules r²SCAN's 2p shifts of Al, Si, P and S were on average 6 to 7% larger than all-electron PySCF's, by up to 0.6 eV, and some metals' were off by as large a share or more. A small shift whose initial- and final-state parts nearly cancel can be off by a larger one. A member with unlike atoms of an element gives the sort that its note names. Unless the quantity names an element, that atom can be of another element from one member to the next, as the one that binds comes first. Outside metals each face has its own zero, its vacuum level, so a change of binding energy between faces includes that of their potentials, and spectra wouldn't show it as it stands. Members can differ in their site and coverage, and their own records have the known errors."], "members": [{"member": "Ru(0001), with a quarter layer of O in hcp hollows (2×2)", "note": "3d5/2 of surface Ru bonded to 9 Ru, and to C of the species; its sort is unchecked against measurements", "r²SCAN": -0.13, "RPBE": -0.13, "PBEsol": -0.14}, {"member": "Ir(111), with a quarter layer of O in fcc hollows (2×2)", "note": "4f7/2 of surface Ir bonded to 9 Ir, and to F of the species; its sort is unchecked against measurements", "r²SCAN": -0.03, "RPBE": -0.02, "PBEsol": -0.01}], "agreement": {"margin": 0.1, "all methods": {"on_each_member's_sign": {"agree": 1, "disagree": 0, "too_close_to_tell": 1}, "on_each_pair's_order": {"agree": 0, "disagree": 0, "too_close_to_tell": 1}}, "RPBE against r²SCAN": {"on_each_member's_sign": {"agree": 1, "disagree": 0, "too_close_to_tell": 1}, "on_each_pair's_order": {"agree": 0, "disagree": 0, "too_close_to_tell": 1}, "mean_difference": 0.005, "mean_absolute_difference_as_percent_of_the_mean_size": null, "mean_absolute_difference_in_changes_between_members_as_percent_of_their_mean_size": null}, "PBEsol against r²SCAN": {"on_each_member's_sign": {"agree": 1, "disagree": 0, "too_close_to_tell": 1}, "on_each_pair's_order": {"agree": 0, "disagree": 0, "too_close_to_tell": 1}, "mean_difference": 0.005, "mean_absolute_difference_as_percent_of_the_mean_size": null, "mean_absolute_difference_in_changes_between_members_as_percent_of_their_mean_size": null}}}]}